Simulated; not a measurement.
{"fragment": "CH3CNHCH2", "formula": "C3H6N", "face": "NiSi(111)", "about": "Part of a network of reactions for the thermal atomic layer deposition of NiSi on itself. The slab was cut from the crystal at rev-vdW-DF2's lattice (a = 5.156, b = 3.364, c = 5.600 Å), and is 8.2 Å thick, with its lowest 57% of atoms held and Ni and Si outermost. In rev-vdW-DF2 it had the lowest surface energy, by only 1 to 3%, of 39 endings of 9 low-index faces that aren't polar, each in its smallest cell, at chemical potentials midway between those of the film's equilibria with its two neighbouring solids. In rev-vdW-DF2's tests of this slab with Cl, CO and an adatom, a finer k-mesh than the energies' moved an energy of adsorption by up to 0.01 eV (0.8%), a wider cell (where the site was the same) by 0.009 eV (0.7%), and more held layers by 0.03 eV (2.3%), where the percentages are of those energies' mean size.", "method": "Plane-wave PAW DFT. rev-vdW-DF2 made the structures and vibrations, from starts that learned potentials proposed, and r²SCAN+rVV10, optB88-vdW and RPBE are single points on those structures. optB88-vdW is close kin to rev-vdW-DF2, so their agreement shows little, and RPBE has no dispersion, so it binds large fragments too weakly. A star marks what is adsorbed. Each fragment is alone in its cell on a clean face, where a film that grows is crowded and rough. Energies are electronic, with no zero-point energy unless they say so. The slab is Ni42Si48, with its lowest 51 atoms held, in a cell of 1.16 nm² by 25 Å, with a dipole correction. Its k-mesh is 2×2 shifted for structures and 3×3 shifted for energies, which are extrapolated from a Gaussian smearing of 0.2 eV. Each energy had a search for lower electronic states. rev-vdW-DF2's also tested for a magnet, and the other methods have spin only where it found one. Free molecules and solids were relaxed in rev-vdW-DF2 too, in cells and meshes of their own, and each method has one cutoff for them and the slab. Atoms count as bonded within 1.22 times the sum of their covalent radii plus 0.1 Å, and hollows of different stacking aren't told apart. Wavenumbers are with the slab held still, so by the reduced mass the stretch of a bond to one of its atoms is too low, by up to about half where that atom is much the lighter.", "search": "The learned potential PET-MAD relaxed 112 starts, which were made by docking it at random sites. It then tried 64 changes to the lowest. Another learned potential relaxed 144 more starts. DFT relaxed 5 of the proposed structures.", "known_errors": ["Against 9 binding energies of H, O and small molecules on Ru, Rh and Ir, derived from measurements, the mean absolute error was 0.33 eV (29% of the mean size) in rev-vdW-DF2, 0.49 (43%) in r²SCAN+rVV10, 0.33 (29%) in optB88-vdW and 0.29 (25%) in RPBE. In rev-vdW-DF2, all of them were too strong. RPBE's error is mostly that of NH₃ and two alkanes, which it binds too weakly or not at all. In rev-vdW-DF2, 7 differences between them of over 0.2 eV (0.61 on average) were 25% off, and 100% had the right sign. So rev-vdW-DF2 missed our pass mark (0.2 eV and 25%, with differences under 50% off and 85% right in sign). Trends between faces are barely tested. No measured case had a halogen, a precursor or a large ligand, or was on Mo or a compound.", "A random 75 early fragments were searched again, about three times as hard and from another seed. In rev-vdW-DF2 that found a state over 0.1 eV lower (3% of a mean formation energy) in 6 of them, by at most 0.8 eV. The larger ones among them had had about 50 to 65 starts on PET-MAD, where later ones have 112."], "formation_energy_eV": {"reaction": "3 CH4(g) + NH3(g) → CH3CNHCH2* + 4.5 H2(g)", "rev-vdW-DF2": 2.29, "r²SCAN+rVV10": 2.5, "optB88-vdW": 2.26, "RPBE": 3.6, "range": "1.34 eV, 50% of their mean size (0.24 eV without RPBE)", "signs": "agree"}, "in_rev-vdW-DF2": {"bonded": "C to 1 Si (×2)", "bonds_to_the_slab_Å": {"C1–Si(s)": [1.94], "C6–Si(s)": [1.9]}, "own_bonds_Å": {"C1–N4": 1.46, "N4–C6": 1.33, "C6–C7": 1.5}, "bader_charge_e": -0.92, "bader_charges_e": {"C1": -0.29, "N4": -1.11, "C6": -0.07, "C7": 0.01}, "work_function_eV": {"clean": 4.92, "with_it": 3.76}, "largest_move_of_a_slab_atom_Å": 0.23, "poses_and_their_eV_above_it_on_the_structures_mesh": [["C to 1 Si (×2)", 0.0], ["C to 1 Si; C to 2 Si", 0.02], ["C to 1 Si; N to 1 Si; C to 1 Ni and 1 Si", 0.02], ["C to 1 Si; N to 1 Si; C to 2 Si", 0.1], ["C to 1 Si; N to 1 Si; C to 1 Ni and 1 Si", 0.14]], "structure_Å": "C1 0.00 0.00 1.82; H2 -0.79 0.78 1.82; H3 0.78 0.32 2.53; N4 -0.59 -1.24 2.33; H5 -0.73 -1.25 3.34; C6 -1.03 -2.31 1.67; C7 -1.72 -3.33 2.53; H8 -1.46 -4.35 2.21; H9 -2.81 -3.22 2.40; H10 -1.48 -3.22 3.60; Si(s) 0.70 0.05 0.01; Si(s) -0.76 -2.70 -0.17"}, "run_times": ["a search for a fragment's poses with the learned potential PET-MAD (100 atoms): 489 s on 16 vCPUs (AMD EPYC).", "relaxations with a learned potential, and not DFT (100 atoms): 21 s on one shared H100.", "rev-vdW-DF2 relaxation of a slab, 6 runs (90 to 100 atoms): 40 to 147 s each on 16 vCPUs (AMD EPYC).", "rev-vdW-DF2 single point on a slab, with a search for lower electronic states, 4 runs (90 to 100 atoms): 27 to 822 s each on 16 vCPUs (AMD EPYC, Intel Xeon).", "r²SCAN+rVV10 single point on a slab, with a search for lower electronic states, 2 runs (90 to 100 atoms): 126 to 219 s each on 16 vCPUs (AMD EPYC).", "optB88-vdW single point on a slab, with a search for lower electronic states, 2 runs (90 to 100 atoms): 44 to 70 s each on 16 vCPUs (AMD EPYC, Intel Xeon).", "RPBE single point on a slab, with a search for lower electronic states, 2 runs (90 to 100 atoms): 29 to 34 s each on 16 vCPUs (AMD EPYC).", "rev-vdW-DF2 force constants of an adsorbate by finite differences in the DFT code, 2 runs (100 atoms): 425 to 550 s each on 16 vCPUs (AMD EPYC)."]}